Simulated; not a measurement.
{"formula": "Cu3Co(OH)6Cl2", "space_group": "C2/m", "property": "orbital make-up of the electronic states", "method": {"name": "r²SCAN+U (U = 3 eV on Cu and 2.3 eV on Co), with Löwdin's projections of the states", "program": "our DFT code", "known_error": "In our tests on eleven compounds of Cr to Ni, VASP's U, which acts on other orbitals than our DFT code's, gave the d states 1 to 9 points more of the valence edge, in one made the lowest empty state another band's, and moved the d states' centre up by up to 0.4 eV and the anion's p down by up to 0.6 in the five where those were compared, while another choice of orbitals often changes a share by 10 to 60% of itself."}, "notes": ["Our DFT code projects the states on free atoms' orbitals, made orthogonal by Löwdin's method, and our own script averages over energy, so counts and shares are approximate.", "A shell's centre is the mean energy of the middle 80% of its filled states, over all its element's atoms, and its marks are the means around their 10% and 90% points. Its count includes its share of the bonds, so a formally empty shell has one too.", "What a shell has below the lowest energy that is counted, as in the 2s bands of N, O and F, is left out, so its count can be short.", "Energies are from the valence-band top, and states are counted down to −12 eV. A shell may have gaps between its marks, so its centre is a mean and needn't be a level. Weight in a distant band can pull a mark far out, and the centre too.", "The U lowers the filled states of the shell that it acts on and raises the empty ones, so these figures depend on its size.", "The shares of the highest filled and the lowest empty state are means over any states that are degenerate with them. Those within 0.3 eV can differ, since a flatter band nearby can outweigh that state.", "The rest of the states lies in shells that aren't named, such as most elements' outer s, or in no orbital, as between the atoms. Most metals' empty p shells aren't projected on, so their neighbours' counts and shares take in part of that weight.", "The remaining notes are on the crystal's structure and ground state.", "In our tests on ten oxides and oxychlorides of divalent Cu, the gap in r²SCAN with a U missed measured ones by 0.4 eV on average, and was from 1.0 too narrow to 0.4 too wide.", "r²SCAN+U can choose the wrong magnetic order, or give one to a crystal that really has none.", "Where Cu is beyond divalent, the gap and the moments can be false: r²SCAN with a U gave both to LaCuO₃, whose films are paramagnetic metals (Wang et al., arXiv:2504.07369, 2025).", "With a U, an order of the d orbitals can distort a crystal far more than it really does."], "caution": "The crystal's structure or ground state is in some doubt; see the notes after the results.", "values": {"filled_shells": {"Cu 3d": {"electrons_per_atom": 9.2, "centre_eV": -3.47, "lower_mark_eV": -5.7, "upper_mark_eV": -1.7}, "Co 3d": {"electrons_per_atom": 7.2, "centre_eV": -2.12, "lower_mark_eV": -5.0, "upper_mark_eV": -0.2}, "O 2p": {"electrons_per_atom": 5.1, "centre_eV": -3.95, "lower_mark_eV": -7.1, "upper_mark_eV": -1.0}, "H 1s": {"electrons_per_atom": 0.3, "centre_eV": -6.32, "lower_mark_eV": -7.9, "upper_mark_eV": -2.8}, "Cl 3p": {"electrons_per_atom": 5.6, "centre_eV": -1.68, "lower_mark_eV": -3.7, "upper_mark_eV": -0.7}}, "shares_within_0.3_eV_of_the_valence_band_top_percent": {"Co 3d": 51, "O 2p": 37, "Cu 3d": 5, "Cl 3p": 5, "the rest": 2}, "shares_within_0.3_eV_of_the_conduction_band_bottom_percent": {"Cu 3d": 72, "O 2p": 20, "Cl 3p": 1, "the rest": 6}, "shares_of_the_highest_filled_state_percent": {"O 2p": 67, "Co 3d": 25, "Cu 3d": 6, "Cl 3p": 1, "the rest": 1}, "shares_of_the_lowest_empty_state_percent": {"Cu 3d": 73, "O 2p": 19, "Cl 3p": 1, "H 1s": 1, "the rest": 7}}, "structure": {"cell": {"a": 10.129, "b": 6.873, "c": 6.098, "beta": 116.78}, "sites": [["Cu", "2a", 0, 0, 0], ["Cu", "4f", 0.25, 0.25, 0.5], ["Co", "2c", 0, 0, 0.5], ["O", "4i", 0.2348, 0, 0.6462], ["O", "8j", 0.0417, 0.1904, 0.2679], ["H", "4i", 0.2803, 0, 0.8252], ["H", "8j", 0.0246, 0.3022, 0.7794], ["Cl", "4i", 0.3075, 0, 0.1893]], "relaxed_in": "r²SCAN+U (U = 3 eV on Cu and 2.3 eV on Co)", "starting_structure": "a calculated one from the Open Quantum Materials Database"}, "ground_state": {"method": "r²SCAN+U", "program": "our DFT code", "energy_above_hull_meV_per_atom": 0, "magnetic_order": "antiferromagnetic"}, "notes_on_the_results": {"notes": ["The remaining notes are on the crystal's structure and ground state.", "The crystal's structure is within 0.1 Å of space group R-3m.", "The crystal's relaxation began in space group R-3m with 18 atoms in the primitive cell, and didn't keep that symmetry.", "The electrons with a U may settle in several states, and this is the lowest that a search found in this cell."]}, "run_times": {"this_property": ["Our DFT code, r²SCAN+U single point with density of states (36 atoms, 48 k-points, 432-point k-mesh for the density of states, spin-polarised): 6.2 min on 16 vCPUs (Intel Xeon)."]}}